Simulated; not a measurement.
{"formula": "As2O5", "space_group": "P2_12_12_1", "property": "point defect", "of": {"defect": "Sb on As's site", "site": ["As", "4a", 0.1221, 0.6528, 0.902]}, "method": {"name": "HSE06 supercell at one k-point, with the atoms held where r²SCAN left them after a search in PBEsol, and corrected for its size", "program": "VASP 6.6.1, with our DFT code for the band gap and the permittivities, and pydefect 0.10.1 for the correction"}, "notes": ["An electron that might trap itself beside it wasn't sought.", "The remaining notes are on the crystal's structure and ground state.", "The gap in r²SCAN is typically 20 to 30% too narrow, by our tests."], "caution": "Some of these results are doubtful; see the notes after them.", "structure": {"cell": {"a": 4.643, "b": 8.49, "c": 8.692}, "sites": [["As", "4a", 0.1156, 0.0326, 0.284], ["As", "4a", 0.1221, 0.6528, 0.902], ["O", "4a", 0.0492, 0.0049, 0.4748], ["O", "4a", 0.0965, 0.3161, 0.5408], ["O", "4a", 0.1392, 0.1088, 0.7538], ["O", "4a", 0.1755, 0.52, 0.3306], ["O", "4a", 0.2109, 0.2233, 0.2525]], "relaxed_in": "r²SCAN", "starting_structure": "a measured one from the Crystallography Open Database"}, "values": {"stable_charges": null, "transition_levels": null}, "ground_state": {"method": "r²SCAN", "program": "our DFT code", "energy_above_hull_meV_per_atom": 0, "magnetic_order": "none"}, "notes_on_the_results": {"notes": ["Charges from +2 to −2 were calculated, in a supercell of 84 atoms whose images lie 9.7 Å apart. There, at one mean-value k-point, away from Γ, VASP relaxed 17 defect structures with PBEsol, and then, with r²SCAN, the best at each charge that the defect held. A relaxation stops, often at its first step in the second functional, once it is predicted to gain under 4 meV more in the first or 8 meV in the second, and that gain is counted. One that runs out of steps may have up to 50 meV left. The size correction (after Kumagai and Oba) uses a static permittivity of 7.9 to 10.5 by axis. Of two sites it is on the one that is lowest at a charge of 0, by 1.20 eV in PBEsol. Its other charges were started only there, and on another site its levels may differ.", "VASP then ran HSE06 on two of the defect's structures and on the perfect cell, with the atoms held. Those are the states that were stable in r²SCAN or might become so, and the hybrid hasn't tested any other charge. The valence-band top is the perfect cell's highest level, moved by r²SCAN's step from its k-point to the true top, and the gap of 3.8 eV is HSE06's by our DFT code.", "Its levels in HSE06 aren't settled, since the study in r²SCAN, with self-interaction taken out, traps a hole on it, and the hybrid binds it less than that study does, and by under 0.6 eV if at all, on a structure from that study.", "Counting from the valence-band top, the study from r²SCAN's energies, in the same gap, has (+1/0) at 0.84 eV. That study's energy at a charge of +1 isn't plain r²SCAN's, whose self-interaction tends to spread a carrier. The trapped hole's energy is taken from its orbital, as calculated in the same structure without that carrier. Not all of that study's levels are settled.", "These further numbers aren't settled. By HSE06's own states, at +1 and 0, (+1/0) lies 0.40 eV above the valence-band top."], "on_the_method": {"known_error": "This sort of defect wasn't checked systematically, but donors' levels deeper than 0.1 eV were 0.3 eV from measured ones on average, and anion vacancies' 0.5 eV."}}, "run_times": {"this_property": ["Our DFT code, r²SCAN single point (28 atoms, 45 k-points): 20 s on 4 vCPUs (Intel Xeon).", "Our DFT code, HSE06 single point (28 atoms, 45 k-points): 86 s on 16 vCPUs (AMD EPYC).", "Our DFT code, r²SCAN single point with band energies (28 atoms, 72 k-points, bands at 4 k-points): 37 s on 4 vCPUs (Intel Xeon).", "Our DFT code, r²SCAN DFPT Γ-point phonons, permittivity and Born charges with their ground state (28 atoms, 54 k-points, further k-points of its own for the field's response): 2.8 min on 16 vCPUs (AMD EPYC).", "pydefect, finite-size charge corrections, 21 runs: 2 to 6 s each on 4 vCPUs (AMD EPYC), summing to 56 s.", "Its runs, timed or not, include those on the perfect crystal, and the semilocal search for the defect's structures."]}}